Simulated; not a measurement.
{"formula": "Ba2HoTaO6", "space_group": "Fm-3m", "property": "orbital make-up of the electronic states", "method": {"name": "r²SCAN, with Löwdin's projections of the states", "program": "our DFT code", "known_error": "In our tests on 61 crystals, our DFT code and VASP agreed within 0.05 eV on a centre and 1 point on a share nine times in ten, but another choice of orbitals often changes a share by 10 to 60% of itself, and typically moves a centre by 0.1 eV, or by 0.3 for an early metal's d and 0.7 for a metal's p."}, "notes": ["Our DFT code projects the states on free atoms' orbitals, made orthogonal by Löwdin's method, and our own script averages over energy, so counts and shares are approximate.", "A shell's centre is the mean energy of the middle 80% of its filled states, over all its element's atoms, and its marks are the means around their 10% and 90% points. Its count includes its share of the bonds, so a formally empty shell has one too.", "What a shell has below the lowest energy that is counted, as in the 2s bands of N, O and F, is left out, so its count can be short.", "Energies are from the valence-band top, and states are counted down to −12 eV, or −17 for Ba 5p. A shell may have gaps between its marks, so its centre is a mean and needn't be a level. Weight in a distant band can pull a mark far out, and the centre too.", "The shares of the highest filled and the lowest empty state are means over any states that are degenerate with them. Those within 0.3 eV can differ, since a flatter band nearby can outweigh that state.", "The rest of the states lies in shells that aren't named, such as most elements' outer s, or in no orbital, as between the atoms. Most metals' empty p shells aren't projected on, so their neighbours' counts and shares take in part of that weight.", "The empty d shell of Ba is projected on for the shares, and not for the counts.", "The d shells of Ba and Ho are wide enough to take in part of the neighbours' states, so their weight in the filled states can be too high.", "These states are calculated without spin–orbit coupling, which would split Ba 5p and Ta 5d.", "The remaining notes are on the crystal's structure and ground state.", "Ho is calculated as trivalent, with its 4f electrons held in the core, so their moment and levels are left out. Its PAW file is pslibrary's, regenerated with an added f projector that was set by agreement with VASP.", "The gap in r²SCAN is usually too narrow, but the 4f levels that are left out, above all Pr's and Tb's, can really lie inside a wide gap, and make the real one narrower still.", "With spin–orbit coupling a gap in r²SCAN is usually too narrow, so it needn't be nearer the real one than the gap without.", "The ground state's values with spin–orbit coupling are our DFT code's without it, plus the changes that VASP finds in r²SCAN, since our DFT code can't add it with our PAW files that hold 4f electrons in the core."], "caution": "The crystal's structure or ground state is in some doubt; see the notes after the results.", "structure": {"cell": {"a": 8.438}, "sites": [["Ba", "8c", 0.25, 0.25, 0.25], ["Ho", "4a", 0, 0, 0], ["Ta", "4b", 0.5, 0.5, 0.5], ["O", "24e", 0.2637, 0, 0]], "relaxed_in": "r²SCAN", "starting_structure": "a calculated one from the Materials Project"}, "values": {"filled_shells": {"Ba 5p": {"electrons_per_atom": 5.9, "centre_eV": -10.76, "lower_mark_eV": -11.0, "upper_mark_eV": -10.1}, "Ho 5d": {"electrons_per_atom": 1.4, "centre_eV": -2.44, "lower_mark_eV": -5.8, "upper_mark_eV": -1.0}, "Ta 5d": {"electrons_per_atom": 2.4, "centre_eV": -3.18, "lower_mark_eV": -4.0, "upper_mark_eV": -2.6}, "O 2p": {"electrons_per_atom": 5.1, "centre_eV": -1.7, "lower_mark_eV": -3.5, "upper_mark_eV": -0.4}}, "shares_within_0.3_eV_of_the_valence_band_top_percent": {"O 2p": 97, "Ba 5d": 2, "the rest": 1}, "shares_within_0.3_eV_of_the_conduction_band_bottom_percent": {"Ta 5d": 55, "Ho 5d": 26, "Ba 5d": 11, "O 2p": 6, "the rest": 2}, "shares_of_the_highest_filled_state_percent": {"O 2p": 99, "the rest": 1}, "shares_of_the_lowest_empty_state_percent": {"Ta 5d": 49, "Ho 5d": 31, "Ba 5d": 14, "O 2p": 6, "the rest": 1}}, "ground_state": {"method": "r²SCAN", "program": "our DFT code", "energy_above_hull_meV_per_atom": 0, "magnetic_order_without_4f_moments": "none"}, "notes_on_the_results": {"notes": ["The highest energy at which Ba 5p holds most of the states is −10.52 eV, and the next band begins 6.40 eV above that.", "The remaining notes are on the crystal's structure and ground state.", "The ground state's band edges weren't searched for again with spin–orbit coupling, so its gap with that may be too wide."]}, "run_times": {"this_property": ["Our DFT code, r²SCAN single point with density of states, 2 runs (10 atoms, 5×5×5 k-mesh, 12×12×12 k-mesh for the density of states): 6 to 8 s each on 16 vCPUs (AMD EPYC).", "Of these, the runs added for the analysis of the shells (methods run: r²SCAN) used 2.1 vCPU-minutes.", "Of these, the runs added for the analysis of the band edges (methods run: r²SCAN) used 96 vCPU-seconds.", "A calculation may also rest on runs that weren't added for it."]}}